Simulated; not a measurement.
{"material": "amorphous Hf₆₃Al₃₇ oxide", "family": "amorphous high-κ oxides", "design": {"base": "Hf", "second": "Al", "second_percent": 37, "third": null, "third_percent": 0, "fourth": null, "fourth_percent": 0, "nitrogen": 0}, "nominal_atomic_percent": {"Al": 13.14, "Hf": 22.38, "O": 64.48}, "method": "One cell of this glass, which learned potentials quenched from the melt and DFT then relaxed. One cell's values scatter about the glass's. Springs kept the hot anions from pairing. So fast a quench leaves more disorder than a real glass has, and the composition may really crystallise or unmix. VASP then calculated the cells in r²SCAN+rVV10 at one k-point, without spin. A cell counts as relaxed if no force is over 0.15 eV/Å. A learned potential proposes how the ions follow a strain or a field, and directions in which it slides are pinned. That can leave one cell's modulus a fifth too high. The moduli are Voigt's averages, an upper bound. Neighbours are counted within 1.32 times the cation's usual distance to its three nearest anions, and their means are over the cations. The mean bond length averages each kind of bond's median. The formation energy is from the elements' crystals and molecules, whose runs had their own cutoff and k-meshes, with no correction. The electrons' responses are plain r²SCAN's. The spectrum is of independent electrons on a finer mesh, with the empty bands raised by HSE06's shift. Tauc's line is fitted where α is 30,000 to 200,000 per cm, and no gap is given where it ends well below the cells' lowest transitions. The index is at 633 nm, from ε∞ in a finite field, with that spectrum's dispersion.", "check_against_measurements": {"summary": "Against measurements on dense films and bulk glasses of oxides and oxynitrides, this method's mean error, and its root-mean-square error in a change, were: density 1% low and 5% (45 cases); Young's modulus 18% low and 21% (29 cases); index 1% high and 3% (34 cases); dielectric constant κ 3% low and 37% (76 cases); Tauc gap 13% low and 23% (31 cases, and 1 with no value). Over amorphous materials of all sorts, they were 1% high and 2% for 50 bond lengths, and 1% high and 13% for 53 coordination numbers. No formation energy or thermal conductivity was compared.", "properties": {"density": {"bar": "met", "least_change_taken_as_resolved": "12%"}, "Young's modulus": {"bar": "missed, with an error in a change of 21% (23% among films), against a bar of 11% and 64% for predicting no change", "least_change_taken_as_resolved": "26%"}, "refractive index": {"bar": "missed, with an error in a change of 4.1% among films, against a bar of 3.5% and 19% for predicting no change", "least_change_taken_as_resolved": "7%"}, "dielectric constant κ": {"bar": "missed, with an error in a change of 37% (45% among films), against a bar of 15% and 90% for predicting no change", "least_change_taken_as_resolved": "57%"}, "Tauc gap": {"bar": "missed, with an error in a change of 23%, against a bar of 9% and 39% for predicting no change", "least_change_taken_as_resolved": "26%"}, "mean bond length": {"bar": "missed, with an error in a change of 2.7% among films, against a bar of 2% and 22% for predicting no change", "least_change_taken_as_resolved": "4%"}, "mean coordination number": {"bar": "missed, with an error in a change of 13% (15% among films), against a bar of 10% and 69% for predicting no change", "least_change_taken_as_resolved": "17%"}}}, "atoms_in_the_cell": {"Al": 14, "Hf": 23, "O": 67}, "density_g_per_cm3": 7.73, "youngs_modulus_gpa": 157.875, "mean_coordination": 5.649, "mean_bond_length_angstrom": 2.017, "formation_energy_ev_per_atom": -3.574, "bulk_modulus_gpa": 156.527, "shear_modulus_gpa": 59.267, "failures": [], "structure_from_the_learned_potential": {"cubic_cell_side_angstrom": 10.617, "positions_angstrom": {"Al": [[1.342, 3.405, 3.867], [4.04, 5.29, 1.209], [10.02, 2.94, 6.042], [0.555, 5.17, 1.521], [10.194, 8.35, 2.784], [4.863, 7.04, 9.244], [6.865, 2.383, 5.468], [9.895, 5.027, 7.651], [7.121, 4.127, 2.764], [9.58, 5.725, 4.45], [7.054, 5.133, 5.676], [2.282, 7.647, 1.405], [3.942, 4.423, 5.307], [1.764, 6.405, 4.18]], "Hf": [[0.268, 8.041, 6.755], [9.95, 2.131, 1.576], [6.273, 10.432, 7.629], [2.229, 10.585, 7.956], [6.757, 0.591, 2.747], [1.995, 3.222, 7.616], [4.477, 10.036, 0.346], [9.871, 1.191, 8.539], [3.931, 0.892, 5.238], [2.265, 2.468, 0.073], [9.811, 0.408, 4.737], [5.206, 4.034, 8.558], [3.97, 8.173, 6.608], [8.373, 4.664, 10.465], [9.881, 8.79, 9.964], [4.981, 6.952, 3.786], [7.111, 7.9, 1.057], [7.694, 8.417, 4.91], [4.506, 2.582, 2.577], [1.919, 6.163, 9.441], [2.034, 0.23, 2.599], [7.352, 1.462, 10.326], [7.504, 7.349, 8.042]], "O": [[3.77, 2.736, 9.075], [4.196, 10.159, 6.885], [5.166, 8.03, 0.063], [8.353, 0.953, 1.588], [6.543, 3.719, 6.616], [5.979, 5.948, 8.325], [9.242, 2.554, 10.167], [3.593, 4.394, 7.027], [4.821, 0.628, 3.379], [3.489, 1.106, 1.122], [3.871, 6.852, 2.13], [0.319, 9.904, 8.414], [7.849, 5.027, 4.075], [8.481, 3.724, 1.724], [9.775, 9.15, 5.557], [5.531, 8.354, 5.206], [1.348, 1.623, 8.941], [2.12, 5.851, 0.929], [6.714, 3.369, 9.71], [3.205, 7.245, 4.896], [0.438, 6.641, 5.302], [2.048, 8.861, 6.81], [9.222, 8.393, 1.311], [2.663, 4.829, 4.092], [5.404, 4.649, 2.434], [1.209, 7.9, 10.448], [1.738, 4.18, 9.433], [9.098, 10.614, 10.001], [5.57, 8.349, 8.056], [1.126, 7.407, 2.755], [9.139, 7.363, 3.797], [3.509, 3.631, 1.18], [7.816, 8.264, 9.82], [2.932, 9.28, 1.63], [7.81, 1.166, 8.168], [9.371, 4.694, 5.964], [5.978, 0.967, 5.972], [3.234, 9.966, 9.451], [2.505, 10.371, 4.483], [10.571, 2.07, 3.58], [4.439, 2.859, 4.767], [5.855, 0.247, 9.591], [6.262, 9.772, 1.472], [7.583, 9.164, 6.868], [6.678, 2.584, 3.647], [0.235, 4.964, 3.323], [8.602, 2.089, 5.366], [9.544, 7.801, 8.19], [0.903, 1.008, 0.975], [2.533, 2.163, 3.293], [0.885, 3.472, 1.319], [10.082, 5.631, 0.261], [3.332, 7.096, 8.29], [7.968, 10.292, 4.112], [0.128, 10.005, 3.124], [2.756, 1.579, 6.757], [7.724, 6.705, 6.091], [7.157, 5.939, 0.739], [0.707, 6.051, 7.836], [5.998, 1.888, 1.268], [10.527, 1.108, 6.499], [8.503, 5.462, 8.576], [5.348, 5.511, 5.13], [6.7, 7.683, 3.108], [1.096, 3.421, 5.646], [4.242, 5.492, 10.044], [10.318, 3.295, 7.806]]}}, "structure_relaxed_by_dft": {"cubic_cell_side_angstrom": 10.607, "positions_angstrom": {"Al": [[1.344, 3.402, 3.862], [4.043, 5.285, 1.21], [10.006, 2.932, 6.025], [0.55, 5.152, 1.501], [10.189, 8.341, 2.778], [4.851, 7.035, 9.234], [6.856, 2.379, 5.465], [9.872, 5.019, 7.636], [7.121, 4.129, 2.75], [9.571, 5.72, 4.435], [7.071, 5.13, 5.671], [2.282, 7.638, 1.407], [3.957, 4.421, 5.303], [1.763, 6.395, 4.178]], "Hf": [[0.267, 8.024, 6.749], [9.948, 2.111, 1.571], [6.257, 10.421, 7.627], [2.225, 10.581, 7.947], [6.751, 0.592, 2.76], [1.986, 3.224, 7.595], [4.479, 10.026, 0.358], [9.856, 1.196, 8.534], [3.93, 0.893, 5.235], [2.273, 2.454, 0.062], [9.806, 0.398, 4.738], [5.19, 4.041, 8.558], [3.957, 8.162, 6.61], [8.36, 4.643, 10.438], [9.861, 8.792, 9.952], [4.969, 6.955, 3.788], [7.104, 7.895, 1.055], [7.678, 8.411, 4.905], [4.503, 2.588, 2.568], [1.893, 6.149, 9.442], [2.045, 0.224, 2.602], [7.339, 1.452, 10.321], [7.493, 7.349, 8.037]], "O": [[3.775, 2.717, 9.07], [4.186, 10.152, 6.883], [5.156, 8.017, 0.066], [8.339, 0.96, 1.597], [6.545, 3.718, 6.606], [5.975, 5.949, 8.321], [9.235, 2.555, 10.156], [3.597, 4.387, 7.02], [4.806, 0.621, 3.368], [3.493, 1.108, 1.132], [3.867, 6.848, 2.127], [0.309, 9.905, 8.418], [7.849, 5.032, 4.057], [8.481, 3.716, 1.713], [9.768, 9.139, 5.556], [5.52, 8.355, 5.207], [1.345, 1.629, 8.926], [2.114, 5.841, 0.931], [6.709, 3.368, 9.7], [3.197, 7.231, 4.902], [0.433, 6.624, 5.299], [2.041, 8.845, 6.823], [9.209, 8.383, 1.309], [2.669, 4.822, 4.094], [5.402, 4.645, 2.426], [1.203, 7.901, 10.444], [1.751, 4.169, 9.42], [9.075, 0.009, 10.007], [5.554, 8.341, 8.051], [1.133, 7.411, 2.765], [9.134, 7.36, 3.791], [3.491, 3.635, 1.189], [7.8, 8.276, 9.808], [2.937, 9.267, 1.633], [7.798, 1.162, 8.158], [9.35, 4.686, 5.95], [5.97, 0.963, 5.962], [3.234, 9.975, 9.449], [2.494, 10.349, 4.492], [10.563, 2.074, 3.583], [4.449, 2.855, 4.765], [5.846, 0.242, 9.586], [6.273, 9.773, 1.463], [7.572, 9.159, 6.865], [6.676, 2.585, 3.638], [0.242, 4.958, 3.307], [8.588, 2.075, 5.365], [9.535, 7.792, 8.183], [0.913, 0.993, 0.966], [2.53, 2.159, 3.295], [0.878, 3.459, 1.299], [10.092, 5.612, 0.215], [3.317, 7.081, 8.292], [7.959, 10.286, 4.115], [0.125, 10.002, 3.108], [2.75, 1.58, 6.746], [7.732, 6.706, 6.086], [7.162, 5.927, 0.745], [0.698, 6.035, 7.823], [5.99, 1.886, 1.266], [10.526, 1.111, 6.494], [8.482, 5.456, 8.559], [5.359, 5.512, 5.128], [6.692, 7.688, 3.107], [1.093, 3.424, 5.642], [4.25, 5.477, 10.035], [10.297, 3.29, 7.796]]}}, "run_times": ["melt and quench on the learned potential PET-MAD-S 1.6 (with VASP's single points, to correct its pressure), 4 runs (96 to 104 atoms): 3,769 to 6,631 s each on 4 vCPUs (AMD EPYC, Intel Xeon).", "r²SCAN+rVV10 relaxation in VASP, 6 runs (96 to 104 atoms): 254 to 632 s each on 16 vCPUs (AMD EPYC, Intel Xeon).", "r²SCAN response to a field in VASP, 4 runs (96 to 104 atoms): 673 to 1,090 s each on 16 vCPUs (AMD EPYC, Intel Xeon).", "r²SCAN+rVV10 force constants in VASP, 4 runs (96 to 104 atoms): 527 to 614 s each on 16 vCPUs (AMD EPYC).", "r²SCAN+rVV10 elastic constants in VASP, 6 runs (96 to 104 atoms): 765 to 1,370 s each on 16 vCPUs (AMD EPYC, Intel Xeon).", "HSE06 levels in VASP, 4 runs (96 to 104 atoms): 129 to 412 s each on 16 vCPUs (AMD EPYC, Intel Xeon).", "r²SCAN optical spectrum in VASP, 4 runs (96 to 104 atoms): 561 to 889 s each on 16 vCPUs (AMD EPYC, Intel Xeon).", "melt and quench on the learned potential PET-MAD-S 1.6, 2 runs (96 to 104 atoms): 3,373 to 3,674 s each on 4 vCPUs (Intel Xeon)."]}